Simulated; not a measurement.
{"formula": "Mg2AgGa", "space_group": "P4/mmm", "property": "orbital make-up of the electronic states", "method": {"name": "r²SCAN, with Löwdin's projections of the states", "program": "our DFT code", "known_error": "In our tests on 61 crystals, our DFT code and VASP agreed within 0.05 eV on a centre and 1 point on a share nine times in ten, but another choice of orbitals often changes a share by 10 to 60% of itself, and typically moves a centre by 0.1 eV, or by 0.3 for an early metal's d and 0.7 for a metal's p."}, "notes": ["Our DFT code projects the states on free atoms' orbitals, made orthogonal by Löwdin's method, and our own script averages over energy, so counts and shares are approximate.", "A shell's centre is the mean energy of the middle 80% of its filled states, over all its element's atoms, and its marks are the means around their 10% and 90% points. Its count includes its share of the bonds, so a formally empty shell has one too.", "Energies are from the Fermi level, and states are counted down to −12 eV, or −17 for Ga 4s and Ga 4p. A shell may have gaps between its marks, so its centre is a mean and needn't be a level. Weight in a distant band can pull a mark far out, and the centre too.", "Densities of states are of both spins, and are converged to about 5%, except beside narrow peaks and in dips. Those at the Fermi level are averaged over about 0.1 eV, so beside a steep edge they take in its tail."], "caution": "Some of these results are doubtful; see the notes after them.", "values": {"filled_shells": {"Ag 4d": {"electrons_per_atom": 9.9, "centre_eV": -5.51, "lower_mark_eV": -6.0, "upper_mark_eV": -4.8}, "Ga 4s": {"electrons_per_atom": 1.6, "centre_eV": -6.1, "lower_mark_eV": -8.9, "upper_mark_eV": -1.6}, "Ga 4p": {"electrons_per_atom": 3.0, "centre_eV": -2.96, "lower_mark_eV": -6.7, "upper_mark_eV": -0.6}}, "states_at_the_fermi_level_per_eV_per_atom": 0.3, "mean_states_per_eV_per_atom_in_ranges_from_the_fermi_level": {"−1.5 to 0 eV": 0.29, "−0.3 to 0 eV": 0.29, "0 to 0.3 eV": 0.29, "0 to 1.5 eV": 0.31}, "shares_at_the_fermi_level_percent": {"Ga 4p": 40, "Ga 4s": 9, "Ag 4d": 3, "the rest": 48}, "states_at_the_fermi_level_per_eV_per_atom_of_its_element": {"Ag 4d": 0.032, "Ga 4s": 0.11, "Ga 4p": 0.47}}, "structure": {"cell": {"a": 3.355, "c": 6.495}, "sites": [["Mg", "2g", 0, 0, 0.2473], ["Ag", "1c", 0.5, 0.5, 0], ["Ga", "1d", 0.5, 0.5, 0.5]], "relaxed_in": "r²SCAN", "starting_structure": "a calculated one from the Alexandria database"}, "ground_state": {"method": "r²SCAN", "program": "our DFT code", "energy_above_hull_meV_per_atom": 30, "magnetic_order": "none"}, "notes_on_the_results": {"notes": ["Within 1.5 eV of the Fermi level the density of states, per eV and atom and averaged over about 0.1 eV, is highest (0.37) at +1.05 eV. Within 1.5 eV of the Fermi level it is lowest (0.27) at +0.60 eV.", "The rest of the states lies in shells that aren't named, such as most elements' outer s, or in no orbital, as between the atoms. At the Fermi level it is so large that the named shells are a poor description. Most metals' empty p shells aren't projected on, so their neighbours' counts and shares take in part of that weight."]}, "run_times": {"this_property": ["Our DFT code, r²SCAN single point with density of states (4 atoms, 726 k-points, 4,000-point k-mesh for the density of states): 18 s on 4 vCPUs (AMD EPYC)."]}}